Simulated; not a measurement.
{"formula": "CaY4Ag5", "space_group": "P4/mmm", "property": "electric field gradients and quadrupole couplings", "method": {"name": "r²SCAN", "program": "dft", "known_error": "In our tests on 74 crystals, 83 quadrupole couplings of various elements lay typically 10% from the measured ones, and within 25% four times in five, though small ones can be far off."}, "notes": ["The gradients are for atoms at rest. Vzz is the tensor's principal value of largest size. A coupling is the size of eQVzz/h, for the isotope's tabulated quadrupole moment Q (Stone, IAEA, INDC(NDS)-0833, 2021). A site's number counts its element's sites in the structure's order."], "caution": "Some of these results are doubtful; see the notes after them.", "structure": {"cell": {"a": 3.629, "c": 18.29}, "sites": [["Ca", "1a", 0, 0, 0], ["Y", "2g", 0, 0, 0.2023], ["Y", "2g", 0, 0, 0.4012], ["Ag", "1d", 0.5, 0.5, 0.5], ["Ag", "2h", 0.5, 0.5, 0.1089], ["Ag", "2h", 0.5, 0.5, 0.3012]], "relaxed_in": "r²SCAN", "starting_structure": "a calculated one from the Open Quantum Materials Database"}, "values": {"sites": {"Ca": {"Vzz_1e21_V_per_m2": -0.92, "asymmetry": 0.0, "Vzz_axis": "along c", "isotope": "43Ca", "quadrupole_coupling_size_MHz": 0.905, "highest_NQR_line_MHz": 0.194}, "Y1": {"Vzz_1e21_V_per_m2": 0.21, "asymmetry": 0.0}, "Y2": {"Vzz_1e21_V_per_m2": -0.01}, "Ag1": {"Vzz_1e21_V_per_m2": null}, "Ag2": {"Vzz_1e21_V_per_m2": 0.31, "asymmetry": 0.0}, "Ag3": {"Vzz_1e21_V_per_m2": -0.88, "asymmetry": 0.0}}}, "ground_state": {"method": "r²SCAN", "program": "dft", "energy_above_hull_meV_per_atom": 6, "magnetic_order": "none"}, "notes_on_the_results": {"notes": ["In 10²¹ V/m², Vzz comes out as +0.09 (asymmetry 0.00) at Ag1. That isn't given as a value, since it changes much with the k-points.", "At Y1, Y2, Ag2 and Ag3, a coarser mesh of k-points may change the gradient by up to a quarter, or by 0.04 × 10²¹ V/m² where it is small.", "At Y2 the asymmetry comes out as 0.00. Only Vzz is given as a value, and it shows only that the gradient is near zero, since in a metal so small a one may be mostly the k-mesh's noise."]}, "run_times": {"this_property": ["r²SCAN single point with electric field gradients, 2 runs (10 atoms): 15 s (784 k-points) and 18 s (1,734 k-points) on 16 vCPUs (AMD EPYC)."]}}